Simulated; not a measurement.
{"formula": "TbPd2Sn", "space_group": "Fm-3m", "property": "electron–phonon coupling and superconductivity", "method": {"name": "Harmonic phonons and their coupling to the electrons by linear response in r²SCAN, without spin–orbit coupling, and then the isotropic Eliashberg equations, with an assumed μ* of 0.13, the conventional value (arXiv:cond-mat/9604124), which we take at the phonons' root mean square energy", "program": "our DFT code", "known_error": "In our tests on 39 superconductors it gave 0.3 to 5.5 times the measured transition temperature, and typically 1.3 times, on 20 its λ was typically 1.5 times the value inferred from experiment, and a few metals that hardly superconduct, or don't, got transitions of up to 12 K, but no crystal in those tests has 4f moments."}, "notes": ["The mesh of phonons stands for a supercell 14 Å wide. The electrons' smearing of 0.4 eV, with which the phonons were calculated, can hide a weak charge-density wave. For the sums over the Fermi surface, the phonons and their coupling were interpolated onto a much denser mesh.", "Our own script gets the gap at 0 K, which is Δ and not 2Δ, from the isotropic transition by Mitrović's fit, the coherence length from that gap, and the penetration depth from λ and the plasma energy, as means over directions for a crystal without defects.", "The remaining notes are on the crystal's structure and ground state.", "A real form can lie above another if it is made at high pressure or temperature. DFT can also misrank two forms, as r²SCAN puts rutile above anatase, and hcp Co above bcc.", "Tb is calculated as trivalent, with its 4f electrons held in the core, so their moment and levels are left out. Its PAW file is pslibrary's, regenerated with an added f projector that was set by agreement with VASP.", "The ground state's values with spin–orbit coupling are our DFT code's without it, plus the changes that VASP finds in r²SCAN, since our DFT code can't add it with our PAW files that hold 4f electrons in the core."], "caution": "The crystal's structure or ground state is in some doubt; see the notes after the results.", "values": {"electron_phonon_coupling_lambda": 2.08, "lambda_by_the_element_that_moves": {"Tb": 0.46, "Pd": 1.45, "Sn": 0.17}, "three_lowest_branches_share_of_lambda_percent": 86, "most_strongly_coupled_share_of_the_zone_that_gives_half_of_lambda_percent": 26, "superconducting_temperature_without_4f_moments_K": 6.3, "superconducting_temperature_at_other_mu_star_without_4f_moments_K": {"0.10": 7.1, "0.16": 5.7}, "superconducting_temperature_anisotropic_without_4f_moments_K": 6.4, "superconducting_temperature_by_mcmillans_formula_without_4f_moments_K": 5.4, "superconducting_temperature_by_allen_and_dynes_formula_without_4f_moments_K": 6.5, "superconducting_gap_without_4f_moments_meV": 1.3, "gap_spread_without_4f_moments_percent": 45, "london_penetration_depth_without_4f_moments_nm": 78, "coherence_length_without_4f_moments_nm": 28, "sommerfeld_coefficient_with_phonon_enhancement_mJ_per_K2_per_mol_of_formula_units": 14, "states_of_both_spins_at_fermi_level_per_eV_per_atom": 0.48, "plasma_energy_eV": 4.4, "root_mean_square_fermi_speed_1e6_m_per_s": 0.55, "coupling_weighted_logarithmic_mean_phonon_energy_meV": 3.4, "coupling_weighted_root_mean_square_phonon_energy_meV": 5.3, "lambda_times_mean_square_phonon_energy_meV2": 59, "phonon_energy_below_which_half_of_lambda_lies_meV": 3.0, "highest_phonon_energy_meV": 19}, "structure": {"cell": {"a": 6.756}, "sites": [["Tb", "4a", 0, 0, 0], ["Pd", "8c", 0.25, 0.25, 0.25], ["Sn", "4b", 0.5, 0.5, 0.5]], "relaxed_in": "r²SCAN", "starting_structure": "a measured one from the Crystallography Open Database"}, "ground_state": {"method": "r²SCAN", "program": "our DFT code", "energy_above_hull_meV_per_atom": 22, "magnetic_order_without_4f_moments": "none"}, "notes_on_the_results": {"notes": ["Phonons under 3.0 meV give half of λ. Phonons this soft may be real, or too soft. In our test, r²SCAN gave Cd such phonons, and over twice its measured λ.", "The anisotropic transition temperature is from equations that let the gap vary over the Fermi surface, and follow the density of states away from the Fermi level. At a quarter of that temperature, the middle 90% of the states at the Fermi level have gaps of 0.84 to 1.43 meV, a spread of 45% of their mean.", "With an eighth of the points on the mesh for the Fermi surface, λ comes out within 1%, and the transition within 0.1 K. The full mesh's density of states is within 3% of the converged one. There were 2 runs, in which the phonons' mesh, the k-points and the Fermi surface's mesh stood for supercells of the following widths. At 12, 35 and 117 Å, the softest phonons depended much on their interpolation, and λ was 1.98. The run at 14, 43 and 115 Å gave this result. Since another run had very soft or imaginary phonons, the crystal may be nearly unstable, and the result is rougher than usual. At q = (0.5, 0.5, 0.5) in the reciprocal axes of the cell that is given, where a distortion would double the primitive cell, the phonons are merely interpolated, so an instability there could be missed.", "Its λ is over 1.3, and one so large is often overstated. In our test, three compounds with one got about two to four times the λ that measurements give. The 4f moments of Tb, which would break the pairs and could remove any transition, are left out.", "The remaining notes are on the crystal's structure and ground state.", "The crystal lies 22 meV per atom above another structure of this formula, one built by analogy with a form of TbPt₂Sn, in space group P6_3/mmc."]}, "run_times": {"this_property": ["Our DFT code, r²SCAN single point (4 atoms, 5×5×5 k-mesh): 7 s on 4 vCPUs (Intel Xeon).", "Our DFT code, r²SCAN relaxation, 2 runs (4 atoms, 3 steps): 9 s (8×8×8 k-mesh) and 21 s (14×14×14 k-mesh) on 4 vCPUs (Intel Xeon).", "Our DFT code, r²SCAN DFPT electron–phonon coupling with its ground state, Boltzmann resistivity and Eliashberg equations, 2 runs (4 atoms): 3.6 min (432 k-points, 16-point q-mesh, 16,000-point fine k- and q-mesh) and 4.6 min (9×9×9 k-mesh, 3×3×3 q-mesh, 24×24×24 fine k- and q-mesh) on 16 vCPUs.", "Together these used 2.2 vCPU-hours."]}}